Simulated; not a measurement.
{"formula": "CaPu(PO4)2", "space_group": "C2/m", "property": "orbital make-up of the electronic states", "method": {"name": "r²SCAN+U (U = 1 eV on Pu), with Löwdin's projections of the states", "program": "dft", "known_error": "We haven't tested it with a U on an f shell, and without a U another choice of orbitals often changes a share by 10 to 60% of itself, and typically moves a centre by 0.1 eV, or by 0.3 for an early metal's d and 0.7 for a metal's p."}, "notes": ["The DFT code projects the states on free atoms' orbitals, made orthogonal by Löwdin's method, and our own script averages over energy, so counts and shares are approximate.", "A shell's centre is the mean energy of the middle 80% of its filled states, over all its element's atoms, and its marks are the means around their 10% and 90% points. Its count includes its share of the bonds, so a formally empty shell has one too.", "What a shell has below the lowest energy that is counted, as in the 2s bands of N, O and F, is left out, so its count can be short.", "Energies are from the valence-band top, and states are counted down to −12 eV. A shell may have gaps between its marks, so its centre is a mean and needn't be a level. Weight in a distant band can pull a mark far out, and the centre too.", "The U lowers the filled states of the shell that it acts on and raises the empty ones, so these figures depend on its size.", "In reality the 5f states of Pu are much changed by spin–orbit coupling and by correlation, which are left out, so their figures are only a rough guide.", "The shares of the highest filled and the lowest empty state are means over any states that are degenerate with them. Those within 0.3 eV can differ, since a flatter band nearby can outweigh that state.", "The rest of the states lies in shells that aren't named, such as most elements' outer s, or in no orbital, as between the atoms. Most metals' empty p shells aren't projected on, so their neighbours' counts and shares take in part of that weight.", "The empty d shell of Ca is projected on for the shares, and not for the counts.", "The d shells of Ca and Pu are wide enough to take in part of the neighbours' states, so their weight in the filled states can be too high.", "The remaining notes are on the crystal's structure and ground state.", "r²SCAN+U can choose the wrong magnetic order, or give one to a crystal that really has none."], "caution": "The crystal's structure or ground state is in some doubt; see the notes after the results.", "values": {"filled_shells": {"Pu 6d": {"electrons_per_atom": 1.3, "centre_eV": -4.25, "lower_mark_eV": -7.2, "upper_mark_eV": -1.8}, "Pu 5f": {"electrons_per_atom": 4.7, "centre_eV": -1.7, "lower_mark_eV": -3.5, "upper_mark_eV": -0.6}, "P 3p": {"electrons_per_atom": 1.0, "centre_eV": -5.1, "lower_mark_eV": -6.0, "upper_mark_eV": -2.7}, "O 2p": {"electrons_per_atom": 5.0, "centre_eV": -2.87, "lower_mark_eV": -6.0, "upper_mark_eV": -0.7}}, "shares_within_0.3_eV_of_the_valence_band_top_percent": {"O 2p": 91, "Pu 5f": 6, "P 3p": 1, "the rest": 2}, "shares_within_0.3_eV_of_the_conduction_band_bottom_percent": {"Pu 5f": 96, "O 2p": 3, "the rest": 1}, "shares_of_the_highest_filled_state_percent": {"O 2p": 93, "Pu 5f": 6, "the rest": 1}, "shares_of_the_lowest_empty_state_percent": {"Pu 5f": 97, "O 2p": 2, "the rest": 1}, "other_spins_edge_below_the_valence_band_top_eV": 0.13, "other_spins_edge_above_the_conduction_band_bottom_eV": 0.94, "top_and_bottom_have_opposite_spins": false}, "structure": {"cell": {"a": 7.939, "b": 5.339, "c": 7.631, "beta": 89.77}, "sites": [["Ca", "2a", 0, 0, 0], ["Pu", "2c", 0, 0, 0.5], ["P", "4i", 0.3752, 0, 0.7487], ["O", "4i", 0.2699, 0, 0.5773], ["O", "4i", 0.2797, 0, 0.9178], ["O", "8j", 0.0135, 0.2602, 0.2634]], "relaxed_in": "r²SCAN+U (U = 1 eV on Pu)", "starting_structure": "a calculated one from the Open Quantum Materials Database"}, "ground_state": {"method": "r²SCAN+U", "program": "dft", "energy_above_hull_meV_per_atom": 68, "magnetic_order": "ferromagnetic", "kind_of_order_is_decided_in_this_method": false}, "notes_on_the_results": {"notes": ["The remaining notes are on the crystal's structure and ground state.", "The crystal lies 68 meV per atom above another structure of this formula, one from Alexandria in space group I-4m2.", "The ground state's moments on plutonium are the spins alone, without the orbital moments that spin–orbit coupling brings. The real moments on plutonium, and their order, may be quite different, or they may vanish.", "The magnetic order is undecided, since the lowest states are too close to rank with confidence.", "The gap depends on the order: in r²SCAN+U and on the same k-points, another state, with opposed spins and no net moment, has a gap that is 0.05 eV wider.", "The electrons with a U may settle in several states, and this is the lowest that a search found in this cell."]}, "run_times": {"this_property": ["r²SCAN+U single point with density of states, 2 runs (12 atoms, 144 k-points, 1,352-point k-mesh for the density of states, spin-polarised): 63 to 81 s each on 16 vCPUs (Intel Xeon).", "Of these, the runs added for the analysis of the shells (methods run: r²SCAN+U) used 22 vCPU-minutes.", "Of these, the runs added for the analysis of the band edges (methods run: r²SCAN+U) used 17 vCPU-minutes.", "A calculation may also rest on runs that weren't added for it."]}}